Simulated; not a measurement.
{"formula": "Ba2Rh3PdBi4", "space_group": "P-4m2", "property": "plasma frequency and Fermi velocity", "method": {"name": "r²SCAN+rVV10", "program": "The DFT code and BoltzTraP2 26.3.1", "known_error": "In our tests on 28 metals, its plasma frequencies missed the measured ones by 13% in the median and were mostly too high, most of all in the magnets Fe and FeSn, at 1.7 and 2.6 times the measured."}, "notes": ["BoltzTraP2 interpolated the bands from 216 irreducible k-points. The sums over the Fermi surface are at 300 K, without spin–orbit coupling. The plasma frequency is Drude's, unscreened. All electrons are taken to have one mean free path λ, which isn't calculated. Correlations that make electrons heavier are left out."], "values": {"plasma_frequency_eV": 3.69, "rms_fermi_velocity_1e5_m_per_s": 4.43, "resistivity_times_mean_free_path_1e-16_ohm_m2": 17.2, "lowest_plasma_frequency_eV": 2.25, "highest_plasma_frequency_eV": 4.23, "resistivity_times_mean_free_path_along_best_axis_1e-16_ohm_m2": 13.2, "resistivity_times_mean_free_path_along_worst_axis_1e-16_ohm_m2": 43.3}, "structure": {"cell": {"a": 4.859, "c": 10.585}, "sites": [["Ba", "2g", 0, 0.5, 0.246], ["Rh", "1a", 0, 0, 0], ["Rh", "2g", 0, 0.5, 0.6213], ["Pd", "1b", 0.5, 0.5, 0], ["Bi", "1c", 0.5, 0.5, 0.5], ["Bi", "1d", 0, 0, 0.5], ["Bi", "2g", 0, 0.5, 0.8768]], "relaxed_in": "r²SCAN+rVV10", "starting_structure": "a calculated one from the Alexandria database"}, "ground_state": {"method": "r²SCAN+rVV10", "program": "dft", "energy_above_hull_meV_per_atom": 21, "magnetic_order": "none"}, "notes_on_the_results": {"notes": ["The plasma frequency is 4.23 eV in the ab plane and 2.25 along c, with a root mean square of 3.69. On their own k-mesh, these sums have 0.66 states per eV and atom at the Fermi level.", "The resistivity times λ is 13.2 × 10⁻¹⁶ Ω m² in the ab plane and 43.3 along c, with a harmonic mean of 17.2."]}, "run_times": {"this_property": ["r²SCAN+rVV10 single point with band energies, 5 runs (10 atoms, 192 k-points): from 12 s (bands at 40 k-points) to 39 s (bands at 320 k-points) on 16 vCPUs (AMD EPYC), summing to 2.0 min.", "BoltzTraP2, band interpolation and Boltzmann transport, 3 runs (10 atoms, 7 bands): from 4 s (40 irreducible k-points) to 5 s (92 irreducible k-points) on 4 vCPUs (AMD EPYC), summing to 13 s.", "Together these used 34 vCPU-minutes."]}}